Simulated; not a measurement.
{"series": "Ions by the loss of Cl from MoClₙBr, in the gas", "what_changes": "the number of Cl ligands, n", "about": "These values are gathered from the members' own records, and the series may have further members that aren't given here. A pair of members is compared in the methods that have both. The methods disagree on it if two put it in opposite orders, each by more than any stated margin, and it's otherwise too close to tell if one is within that margin. Signs are counted likewise. A percentage is null where the mean size is within the margin. Agreement between methods doesn't show that they're right.", "quantities": [{"quantity": "the threshold at 0 K of dissociative attachment, with the electron on what is lost, in eV", "methods_and_checks": ["A threshold is the least energy that an electron has to bring for the parts at rest, with no barrier or resonance calculated, and a negative one means that the step gives out energy. Single points in PySCF, in a triple-zeta basis with diffuse functions (quadruple zeta for CCSD(T)), on ωB97X-D3(BJ) structures, with a shared spin–orbit shift and, unless the value is vertical, zero-point energy. A member may never have been made. Each ion has the lowest form that any start reached. Other isomers weren't searched for, and may lie lower. Thresholds of attachment aren't checked against measurements."], "members": [{"member": "e⁻ + MoClBr → MoBr + Cl⁻", "ωB97M-V": 0.31, "PBE0-D3(BJ)": 0.34, "r²SCAN-D4": 0.37, "B2GP-PLYP-D3(BJ)": 0.41, "CCSD(T)": 0.36}, {"member": "e⁻ + MoCl2Br → MoClBr + Cl⁻", "ωB97M-V": 0.32, "PBE0-D3(BJ)": 0.41, "r²SCAN-D4": 0.46, "B2GP-PLYP-D3(BJ)": 0.48, "CCSD(T)": 0.39}, {"member": "e⁻ + MoCl3Br → MoCl2Br + Cl⁻", "ωB97M-V": -0.27, "PBE0-D3(BJ)": -0.08, "r²SCAN-D4": 0.1, "B2GP-PLYP-D3(BJ)": 0.02, "CCSD(T)": -0.16}, {"member": "e⁻ + MoCl4Br → MoCl3Br + Cl⁻", "ωB97M-V": -1.9, "PBE0-D3(BJ)": -1.66, "r²SCAN-D4": -1.49, "B2GP-PLYP-D3(BJ)": -1.47, "CCSD(T)": -1.66}], "agreement": {"margin": 0.05, "all methods": {"on_each_member's_sign": {"agree": 3, "disagree": 1}, "on_each_pair's_order": {"agree": 5, "disagree": 0, "too_close_to_tell": 1}}, "PBE0-D3(BJ) against ωB97M-V": {"on_each_member's_sign": {"agree": 4, "disagree": 0}, "on_each_pair's_order": {"agree": 5, "disagree": 0, "too_close_to_tell": 1}, "mean_difference": 0.138, "mean_absolute_difference_as_percent_of_the_mean_size": 19.6, "mean_absolute_difference_in_changes_between_members_as_percent_of_their_mean_size": 10.1}, "r²SCAN-D4 against ωB97M-V": {"on_each_member's_sign": {"agree": 3, "disagree": 1}, "on_each_pair's_order": {"agree": 5, "disagree": 0, "too_close_to_tell": 1}, "mean_difference": 0.245, "mean_absolute_difference_as_percent_of_the_mean_size": 35.0, "mean_absolute_difference_in_changes_between_members_as_percent_of_their_mean_size": 17.7}, "B2GP-PLYP-D3(BJ) against ωB97M-V": {"on_each_member's_sign": {"agree": 3, "disagree": 0, "too_close_to_tell": 1}, "on_each_pair's_order": {"agree": 5, "disagree": 0, "too_close_to_tell": 1}, "mean_difference": 0.245, "mean_absolute_difference_as_percent_of_the_mean_size": 35.0, "mean_absolute_difference_in_changes_between_members_as_percent_of_their_mean_size": 15.5}, "CCSD(T) against ωB97M-V": {"on_each_member's_sign": {"agree": 4, "disagree": 0}, "on_each_pair's_order": {"agree": 5, "disagree": 0, "too_close_to_tell": 1}, "mean_difference": 0.117, "mean_absolute_difference_as_percent_of_the_mean_size": 16.8, "mean_absolute_difference_in_changes_between_members_as_percent_of_their_mean_size": 8.4}}}, {"quantity": "the threshold at 0 K of dissociative ionisation, in eV", "methods_and_checks": ["A threshold is the least energy that an electron has to bring for the parts at rest, with no barrier or resonance calculated, and a negative one means that the step gives out energy. Single points in PySCF, in a triple-zeta basis with diffuse functions (quadruple zeta for CCSD(T)), on ωB97X-D3(BJ) structures, with a shared spin–orbit shift and, unless the value is vertical, zero-point energy. A member may never have been made. Each ion has the lowest form that any start reached. Other isomers weren't searched for, and may lie lower. The check that follows covers only the members that are marked as within it. On 16 measured thresholds of dissociative ionisation (of halomethanes, three hydrides and three carbonyls), ωB97M-V is off by a mean of 0.25 eV (2.1%), which passes the limit of 3% that was set beforehand, as do its trends."], "members": [{"member": "e⁻ + MoClBr → MoBr⁺ + Cl + 2 e⁻", "ωB97M-V": 11.85, "PBE0-D3(BJ)": 11.95, "r²SCAN-D4": 12.18, "B2GP-PLYP-D3(BJ)": 11.9, "CCSD(T)": 11.98}, {"member": "e⁻ + MoCl2Br → MoClBr⁺ + Cl + 2 e⁻", "ωB97M-V": 12.52, "PBE0-D3(BJ)": 12.46, "r²SCAN-D4": 12.44, "B2GP-PLYP-D3(BJ)": 12.42, "CCSD(T)": 12.43}, {"member": "e⁻ + MoCl3Br → MoCl2Br⁺ + Cl + 2 e⁻", "ωB97M-V": 12.32, "PBE0-D3(BJ)": 12.3, "r²SCAN-D4": 12.33, "B2GP-PLYP-D3(BJ)": 12.24, "CCSD(T)": 12.22}, {"member": "e⁻ + MoCl4Br → MoCl3Br⁺ + Cl + 2 e⁻", "ωB97M-V": 10.56, "PBE0-D3(BJ)": 10.55, "r²SCAN-D4": 10.57, "B2GP-PLYP-D3(BJ)": 10.5, "CCSD(T)": 10.53}], "agreement": {"margin": 0.05, "all methods": {"on_each_member's_sign": {"agree": 4, "disagree": 0}, "on_each_pair's_order": {"agree": 6, "disagree": 0}}, "PBE0-D3(BJ) against ωB97M-V": {"on_each_member's_sign": {"agree": 4, "disagree": 0}, "on_each_pair's_order": {"agree": 6, "disagree": 0}, "mean_difference": 0.0025, "mean_absolute_difference_as_percent_of_the_mean_size": 0.4, "mean_absolute_difference_in_changes_between_members_as_percent_of_their_mean_size": 7.7}, "r²SCAN-D4 against ωB97M-V": {"on_each_member's_sign": {"agree": 4, "disagree": 0}, "on_each_pair's_order": {"agree": 6, "disagree": 0}, "mean_difference": 0.0675, "mean_absolute_difference_as_percent_of_the_mean_size": 0.9, "mean_absolute_difference_in_changes_between_members_as_percent_of_their_mean_size": 19.4}, "B2GP-PLYP-D3(BJ) against ωB97M-V": {"on_each_member's_sign": {"agree": 4, "disagree": 0}, "on_each_pair's_order": {"agree": 6, "disagree": 0}, "mean_difference": -0.0475, "mean_absolute_difference_as_percent_of_the_mean_size": 0.6, "mean_absolute_difference_in_changes_between_members_as_percent_of_their_mean_size": 7.4}, "CCSD(T) against ωB97M-V": {"on_each_member's_sign": {"agree": 4, "disagree": 0}, "on_each_pair's_order": {"agree": 6, "disagree": 0}, "mean_difference": -0.0225, "mean_absolute_difference_as_percent_of_the_mean_size": 0.7, "mean_absolute_difference_in_changes_between_members_as_percent_of_their_mean_size": 11.8}}}, {"quantity": "the threshold at 0 K of dissociative attachment, with the electron on what remains, in eV", "methods_and_checks": ["A threshold is the least energy that an electron has to bring for the parts at rest, with no barrier or resonance calculated, and a negative one means that the step gives out energy. Single points in PySCF, in a triple-zeta basis with diffuse functions (quadruple zeta for CCSD(T)), on ωB97X-D3(BJ) structures, with a shared spin–orbit shift and, unless the value is vertical, zero-point energy. A member may never have been made. Each ion has the lowest form that any start reached. Other isomers weren't searched for, and may lie lower. Thresholds of attachment aren't checked against measurements."], "members": [{"member": "e⁻ + MoClBr → MoBr⁻ + Cl", "ωB97M-V": 2.66, "PBE0-D3(BJ)": 2.6, "r²SCAN-D4": 2.64, "B2GP-PLYP-D3(BJ)": 2.72, "CCSD(T)": 2.52}, {"member": "e⁻ + MoCl2Br → MoClBr⁻ + Cl", "ωB97M-V": 1.43, "PBE0-D3(BJ)": 1.45, "r²SCAN-D4": 1.59, "B2GP-PLYP-D3(BJ)": 1.52, "CCSD(T)": 1.34}, {"member": "e⁻ + MoCl3Br → MoCl2Br⁻ + Cl", "note": "CCSD(T) is unsure, since its triples move it by 0.62 eV for this value.", "ωB97M-V": 0.7, "PBE0-D3(BJ)": 0.96, "r²SCAN-D4": 1.28, "B2GP-PLYP-D3(BJ)": 1.06, "CCSD(T)": 0.78}, {"member": "e⁻ + MoCl4Br → MoCl3Br⁻ + Cl", "note": "CCSD(T) is unsure, since its triples move it by 0.90 eV for this value.", "ωB97M-V": -1.27, "PBE0-D3(BJ)": -0.85, "r²SCAN-D4": -0.47, "B2GP-PLYP-D3(BJ)": -0.62, "CCSD(T)": -0.98}], "agreement": {"margin": 0.05, "all methods": {"on_each_member's_sign": {"agree": 4, "disagree": 0}, "on_each_pair's_order": {"agree": 6, "disagree": 0}}, "PBE0-D3(BJ) against ωB97M-V": {"on_each_member's_sign": {"agree": 4, "disagree": 0}, "on_each_pair's_order": {"agree": 6, "disagree": 0}, "mean_difference": 0.16, "mean_absolute_difference_as_percent_of_the_mean_size": 12.5, "mean_absolute_difference_in_changes_between_members_as_percent_of_their_mean_size": 13.4}, "r²SCAN-D4 against ωB97M-V": {"on_each_member's_sign": {"agree": 4, "disagree": 0}, "on_each_pair's_order": {"agree": 6, "disagree": 0}, "mean_difference": 0.38, "mean_absolute_difference_as_percent_of_the_mean_size": 25.7, "mean_absolute_difference_in_changes_between_members_as_percent_of_their_mean_size": 23.0}, "B2GP-PLYP-D3(BJ) against ωB97M-V": {"on_each_member's_sign": {"agree": 4, "disagree": 0}, "on_each_pair's_order": {"agree": 6, "disagree": 0}, "mean_difference": 0.29, "mean_absolute_difference_as_percent_of_the_mean_size": 19.1, "mean_absolute_difference_in_changes_between_members_as_percent_of_their_mean_size": 16.3}, "CCSD(T) against ωB97M-V": {"on_each_member's_sign": {"agree": 4, "disagree": 0}, "on_each_pair's_order": {"agree": 6, "disagree": 0}, "mean_difference": 0.035, "mean_absolute_difference_as_percent_of_the_mean_size": 9.9, "mean_absolute_difference_in_changes_between_members_as_percent_of_their_mean_size": 11.7}}}]}